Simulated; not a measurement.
{"formula": "FeInF6", "space_group": "P-31c", "property": "infrared spectrum", "method": {"name": "r²SCAN+U (U = 2.5 eV on Fe), from the harmonic vibrations at Γ and the Born charges, with those charges from Berry phases, and with the electronic permittivity in HSE06", "program": "dft", "known_error": "In our tests of r²SCAN on 200 measured infrared and Raman lines of 41 crystals, half of the frequencies were within 1.6% and nine in ten within 7%, soft ones worst, but no intensity was compared with a measurement; none of those tests was on a magnet."}, "notes": ["In our tests HSE06's electronic permittivity was 5% below the measured one in MnO, and 7 to 25% below PBEsol+U's in four oxides.", "By symmetry, the optical modes are 3A1g + 7Eg, seen in Raman spectra alone; 4A2u + 8Eu, seen in infrared spectra alone; and 4A1u + 4A2g, seen in neither.", "Only a few kinds of bond are examined in naming a mode's motion, so it may also stretch others.", "The lines are at their harmonic, transverse frequencies. Stability away from Γ wasn't calculated. Intensities are areas, averaged over directions and for a mole of the formula as it's written. A relative one has the largest as 100, and is null where symmetry forbids the line. Brackets give the direction of the field that is absorbed. Only the main shares of the kinetic energy are given.", "The remaining notes are on the crystal's structure and ground state.", "In our tests on five chlorides and bromides, the gap in r²SCAN with a U was up to 1.5 eV too narrow. We have tested no fluoride, whose gap may be several eV too narrow.", "r²SCAN+U can choose the wrong magnetic order, or give one to a crystal that really has none."], "caution": "Some of these results are doubtful; see the notes after them.", "structure": {"cell": {"a": 5.055, "c": 9.48}, "sites": [["Fe", "2c", "1/3", "2/3", 0.25], ["In", "2b", 0, 0, 0], ["F", "12i", 0.0331, 0.3484, 0.1292]], "relaxed_in": "r²SCAN+U (U = 2.5 eV on Fe)", "starting_structure": "a calculated one from the Alexandria database"}, "values": {"infrared_active_lines": 12, "strongest_line_cm-1": 497, "its_intensity_km_per_mol": 783, "total_intensity_km_per_mol": 2561, "highest_polar_longitudinal_frequency_cm-1": 635, "lines": [{"frequency_cm-1": 90, "symmetry": "Eu (⊥ c)", "relative_intensity": 4, "raman_active": false, "kinetic_energy": "F 65%, In 35%"}, {"frequency_cm-1": 96, "symmetry": "Eg", "relative_intensity": null, "raman_active": true, "kinetic_energy": "F 80%, Fe 20%"}, {"frequency_cm-1": 127, "symmetry": "A2u (∥ c)", "relative_intensity": 15, "raman_active": false, "kinetic_energy": "F 70%, In 29%"}, {"frequency_cm-1": 131, "symmetry": "Eu (⊥ c)", "relative_intensity": 8, "raman_active": false, "kinetic_energy": "F 71%, In 27%"}, {"frequency_cm-1": 137, "symmetry": "A1u", "relative_intensity": null, "raman_active": false, "kinetic_energy": "In 64%, F 36%"}, {"frequency_cm-1": 137, "symmetry": "A2g", "relative_intensity": null, "raman_active": false, "kinetic_energy": "F 68%, Fe 32%"}, {"frequency_cm-1": 142, "symmetry": "Eg", "relative_intensity": null, "raman_active": true, "kinetic_energy": "F 98%"}, {"frequency_cm-1": 158, "symmetry": "Eu (⊥ c)", "relative_intensity": 3, "raman_active": false, "kinetic_energy": "F 50%, In 43%"}, {"frequency_cm-1": 215, "symmetry": "A2u (∥ c)", "relative_intensity": 18, "raman_active": false, "kinetic_energy": "F 75%, Fe 25%"}, {"frequency_cm-1": 222, "symmetry": "Eu (⊥ c)", "relative_intensity": 7, "raman_active": false, "kinetic_energy": "F 69%, Fe 26%"}, {"frequency_cm-1": 224, "symmetry": "Eg", "relative_intensity": null, "raman_active": true, "kinetic_energy": "F 66%, Fe 34%"}, {"frequency_cm-1": 237, "symmetry": "A2g", "relative_intensity": null, "raman_active": false, "kinetic_energy": "F 100%"}, {"frequency_cm-1": 257, "symmetry": "A1u", "relative_intensity": null, "raman_active": false, "kinetic_energy": "F 100%"}, {"frequency_cm-1": 263, "symmetry": "A1g", "relative_intensity": null, "raman_active": true, "kinetic_energy": "F 100%"}, {"frequency_cm-1": 267, "symmetry": "Eg", "relative_intensity": null, "raman_active": true, "kinetic_energy": "F 98%"}, {"frequency_cm-1": 273, "symmetry": "Eu (⊥ c)", "relative_intensity": 33, "raman_active": false, "kinetic_energy": "F 77%, In 23%"}, {"frequency_cm-1": 276, "symmetry": "A1g", "relative_intensity": null, "raman_active": true, "kinetic_energy": "F 100%"}, {"frequency_cm-1": 313, "symmetry": "A1u", "relative_intensity": null, "raman_active": false, "kinetic_energy": "F 73%, In 27%"}, {"frequency_cm-1": 331, "symmetry": "Eg", "relative_intensity": null, "raman_active": true, "kinetic_energy": "F 75%, Fe 25%"}, {"frequency_cm-1": 333, "symmetry": "A2g", "relative_intensity": null, "raman_active": false, "kinetic_energy": "F 55%, Fe 45%"}, {"frequency_cm-1": 350, "symmetry": "Eu (⊥ c)", "relative_intensity": 19, "raman_active": false, "kinetic_energy": "F 47%, Fe 36%, In 16%"}, {"frequency_cm-1": 358, "symmetry": "A2u (∥ c)", "relative_intensity": 0, "raman_active": false, "kinetic_energy": "Fe 40%, F 32%, In 27%"}, {"frequency_cm-1": 408, "symmetry": "Eg", "relative_intensity": null, "raman_active": true, "kinetic_energy": "F 100%", "motion": "stretches Fe–F"}, {"frequency_cm-1": 453, "symmetry": "Eg", "relative_intensity": null, "raman_active": true, "kinetic_energy": "F 83%, Fe 17%", "motion": "stretches Fe–F"}, {"frequency_cm-1": 465, "symmetry": "Eu (⊥ c)", "relative_intensity": 33, "raman_active": false, "kinetic_energy": "F 93%", "motion": "stretches Fe–F"}, {"frequency_cm-1": 495, "symmetry": "A2u (∥ c)", "relative_intensity": 88, "raman_active": false, "kinetic_energy": "F 83%", "motion": "stretches Fe–F"}, {"frequency_cm-1": 497, "symmetry": "Eu (⊥ c)", "relative_intensity": 100, "raman_active": false, "kinetic_energy": "F 87%", "motion": "stretches Fe–F"}, {"frequency_cm-1": 602, "symmetry": "A1g", "relative_intensity": null, "raman_active": true, "kinetic_energy": "F 100%", "motion": "stretches Fe–F"}, {"frequency_cm-1": 606, "symmetry": "A1u", "relative_intensity": null, "raman_active": false, "kinetic_energy": "F 92%", "motion": "stretches Fe–F"}, {"frequency_cm-1": 623, "symmetry": "A2g", "relative_intensity": null, "raman_active": false, "kinetic_energy": "F 78%, Fe 22%", "motion": "stretches Fe–F"}]}, "ground_state": {"method": "r²SCAN+U", "program": "dft", "energy_above_hull_meV_per_atom": 13, "magnetic_order": "antiferromagnetic"}, "notes_on_the_results": {"notes": ["The second strongest line, at 495 cm⁻¹, is 88% as strong as the strongest, so a small error could make them change places.", "The Born charges, as means over directions and each element's atoms, are 3.52 for Fe, 3.45 for In and −1.16 for F. A line's dipole needn't follow from the mean Born charges, since their principal values run from −2.04 to −0.69 for F."]}, "run_times": {"this_property": ["r²SCAN+U finite-difference Γ-point phonons with their ground state (16 atoms, 48 k-points, spin-polarised): 2.1 min on 16 vCPUs (Intel Xeon).", "r²SCAN+U single point with Berry-phase polarisation (16 atoms, 75 k-points, spin-polarised): 19 s on 4 vCPUs (Intel Xeon).", "r²SCAN+U single point with Berry-phase polarisation, 8 runs (16 atoms, 75 k-points, spin-polarised): 14 to 20 s each on 16 vCPUs (Intel Xeon), summing to 2.3 min.", "HSE06 single point (16 atoms, 18 k-points, spin-polarised): 26 s on 16 vCPUs (Intel Xeon).", "HSE06 DFPT permittivity and Born charges with their ground state (16 atoms, 18 k-points, further k-points of its own for the field's response, spin-polarised): 3.8 min on 16 vCPUs (Intel Xeon).", "Together these used 2.3 vCPU-hours."]}}